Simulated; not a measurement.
{"formula": "Sr2Rh2Sb", "space_group": "C2/c", "property": "optical response and colour of a metal", "method": {"name": "r²SCAN", "program": "dft", "known_error": "In our tests on 21 metals, its reflectance near 633 nm missed the measured one by 4 percentage points in the median, but by 19 to 28 in copper, TiN and AuAl₂, and in an earlier test by 38 in VN."}, "notes": ["The spectrum is that of independent particles, without local fields or spin–orbit coupling. The free electrons' damping isn't calculated, but taken as 0.1 eV. The transitions between bands are smeared by 0.1 eV, and their lifetimes, which would smooth peaks and dips, are left out.", "A reflectance is a flat surface's at normal incidence, and the colour is that of its mirror reflection in daylight. They and ε are means over polarisations. The film is free-standing and has that mean ε, and the sunlight is AM1.5G. The sphere is far smaller than the wavelength, and a value for a range is a mean over photon energy.", "The lowest plasmon is taken as the first energy at which ε₁ rises through zero with an ε₂ under 2, or under 5 if that zero is sharp. The strongest peak of energy loss can lie far higher. Over 8 eV ε₁ often grazes zero, so the plasmon can be many eV wide, and another zero could have counted. Its energy hasn't been tested against measurement."], "values": {"unscreened_plasma_energy_of_free_electrons_eV": 1.86, "least_unscreened_plasma_energy_over_polarisations_eV": 1.31, "polarisation_of_plasmon_and_onset": "in the direction in which the crystal conducts best", "lowest_plasmon_eV": 11.02, "interband_onset_eV": null, "reflectance_percent": {"450 nm": 46, "550 nm": 49, "633 nm": 54, "650 nm": 55}, "permittivity_at_633_nm": {"ε1": -0.88, "ε2": 15}, "interband_ε2": {"0.5 eV": 39, "0.75 eV": 33, "1 eV": 29, "1.25 eV": 25, "1.5 eV": 21, "2 eV": 15, "3 eV": 8.7, "5 eV": 5.1}, "plasmonic_quality_−ε1/ε2_at_633_nm": 0.06, "colour_CIELAB": {"L*": 76, "a*": 2, "b*": 4, "C*": 5}, "sunlight_absorbed_by_an_opaque_piece_percent": 48, "daylight_through_a_10_nm_film_percent": 33, "width_of_hyperbolic_range_eV": 0.0, "absorption_of_a_small_sphere_in_water_um2_per_um3": {"400 to 700 nm": 21, "700 to 1350 nm": 4.6}, "mean_interband_ε2_from_800_to_2500_nm": 29}, "structure": {"cell": {"a": 10.172, "b": 6.011, "c": 8.126, "beta": 102.25}, "sites": [["Sr", "8f", 0.1475, 0.1366, 0.1459], ["Rh", "8f", 0.1327, 0.3628, 0.5008], ["Sb", "4e", 0, 0.6123, 0.25]], "relaxed_in": "r²SCAN", "starting_structure": "a calculated one from the Alexandria database"}, "ground_state": {"method": "r²SCAN", "program": "dft", "energy_above_hull_meV_per_atom": 43, "magnetic_order": "none"}, "notes_on_the_results": {"notes": ["The free electrons' plasma energy is 1.86 eV (2.6 at 25° from c, 1.5 at 37° from a and 1.3 along b). The plasmon is given for light polarised in the direction in which the crystal conducts best. That polarisation's ε₁ first rises through zero at 0.35 eV, but with an ε₂ of 91 that is too damped to count as a plasmon. The lowest zero that is sharp, or has little loss, is the plasmon at 11.02 eV.", "For light polarised in the direction in which the crystal conducts best, the ε₂ of the transitions between bands is already over 1 at 0.3 eV, the lowest energy that is looked at, so no onset is given. A clear window, in which it stays under 1 just above the plasmon, is looked for only where the plasmon lies under 5 eV.", "At 633 nm, by axis, ε is −12 + 13i at 9° from c, 2.4 + 18i nearly perpendicular to the bc plane and 6.5 + 15i along b. Depending on the polarisation, the reflectance runs from 44 to 69%, a contrast of 24 points by the unrounded values.", "The absorption of a small sphere of it in water has no strong, clear peak between 0.5 and 5 eV, but rises to 71 μm² per μm³ by 5 eV. The sphere's plasmon needs ε₁ near −3.5 and a small ε₂.", "From 0.67 eV to 3.67 eV, ε₁ is negative for one polarisation and positive for another, and that is the widest of several such stretches. But to count as hyperbolic it has to be larger in size than ε₂ in both, and no such range is 0.05 eV wide. Within that stretch it comes nearest at 1.73 eV, where ε is −15 + 22i at 5° from c and 9.9 + 14i along b."]}, "run_times": {"this_property": ["r²SCAN single point with independent-particle optics (10 atoms, 288 k-points, 144-point k-mesh for the optics, 178 bands, k·p interpolation between the k-points): 91 s on 16 vCPUs (AMD EPYC)."]}}